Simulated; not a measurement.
{"formula": "Cs2BaPbF6", "space_group": "Fm-3m", "property": "refractive index and optical absorption", "method": {"name": "r²SCAN with spin–orbit coupling, by independent particles, with the shift that would give HSE06's gap without the coupling, and without excitons, local fields or phonons", "program": "dft", "known_error": "In our tests it missed 15 measured gaps of compounds of Tl, Pb or Bi by 0.4 eV on average, mostly too low, and eight refractive indices were 4% too high."}, "notes": ["Each transition is smeared by 0.1 eV, which limits how well an onset is placed.", "In our tests on five halides of Tl or Pb, HSE06's gap with the coupling was 0.4 to 1.0 eV narrower than the measured one.", "The remaining notes are on the crystal's structure and ground state.", "Without spin–orbit coupling, the gap in r²SCAN of a halide of Tl or Pb is typically about 10% too narrow.", "With spin–orbit coupling a gap in r²SCAN is usually too narrow, so it needn't be nearer the real one than the gap without."], "structure": {"cell": {"a": 9.891}, "sites": [["Cs", "8c", 0.25, 0.25, 0.25], ["Ba", "4a", 0, 0, 0], ["Pb", "4b", 0.5, 0.5, 0.5], ["F", "24e", 0.2555, 0, 0]], "relaxed_in": "r²SCAN", "starting_structure": "a calculated one from the Alexandria database"}, "values": {"refractive_index_at_long_wavelengths": 1.57, "electronic_permittivity": 2.46, "refractive_index_at_589_nm": 1.59, "abbe_number": 42, "onset_of_direct_absorption_at_1_per_μm_eV": 5.5, "onset_above_band_gap_eV": 0.06, "onset_of_direct_absorption_at_10_per_μm_eV": 5.55, "direct_absorption_at_589_nm_per_μm": 0, "efficiency_of_an_ideal_solar_cell_0.5_μm_thick_by_direct_absorption_percent": 0.0}, "ground_state": {"method": "r²SCAN", "program": "dft", "energy_above_hull_meV_per_atom": 56, "magnetic_order": "none"}, "notes_on_the_results": {"notes": ["Every transition is moved up by 0.81 eV, which without the coupling would make the least direct gap 6.09 eV, as in HSE06. The coupling narrows r²SCAN's least direct gap by 0.59 eV, to 4.69 eV, which the shift makes 5.50 eV. It narrows r²SCAN's band gap by 0.33 eV, and the same change turns the 5.77 eV in HSE06 into 5.44 eV.", "Up to 12 eV, the mean ε₂, smoothed by 0.1 eV, has 5 peaks, of which the lowest in energy and the most prominent are 1.9 at 5.8 eV, 1.2 at 6.9 eV, 1.6 at 8.0 eV and 2.0 at 10.4 eV.", "Without the coupling, by the same functional and shift, absorption would reach 1 per μm at 6.09 eV, which is 0.32 eV above its band gap of 5.77 eV; the index at 589 nm would be 1.58; the Abbe number would be 46.5; a film's efficiency would be 0.0%."]}, "run_times": {"this_property": ["r²SCAN single point (10 atoms, 4×4×4 k-mesh): 7 s on 4 vCPUs (Intel Xeon).", "HSE06 single point with band energies (10 atoms, 3×3×3 k-mesh, bands at 5 k-points): 17 s on 16 vCPUs (Intel Xeon).", "r²SCAN+SOC single point with band energies (10 atoms, 4×4×4 k-mesh, with a search for the band edges over many further k-points): 6 s on 16 vCPUs (Intel Xeon).", "r²SCAN+SOC single point with independent-particle optics (10 atoms, 4×4×4 k-mesh, 24×24×24 k-mesh for the optics, 184 bands): 6.4 min on 16 vCPUs (Intel Xeon).", "r²SCAN single point with independent-particle optics (10 atoms, 4×4×4 k-mesh, 24×24×24 k-mesh for the optics, 92 bands): 42 s on 16 vCPUs (Intel Xeon).", "r²SCAN single point with independent-particle optics (10 atoms, 4×4×4 k-mesh, 92 bands, k·p interpolation between the k-points): 27 s on 4 vCPUs (Intel Xeon).", "Together these used 2.0 vCPU-hours."]}}